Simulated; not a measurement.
{"formula": "AgAuS", "space_group": "P2_1/m", "property": "effective masses", "method": {"name": "r²SCAN+rVV10 without spin–orbit coupling or phonons, as the bare bands' conductivity masses, averaged over each edge's carriers at 300 K", "program": "The DFT code and BoltzTraP2 26.3.1"}, "notes": ["A carrier's mass is the harmonic mean over directions.", "The distance to the next band is the least at one k-point, among the states within 0.1 eV of the edge.", "Spin–orbit coupling on its heavy atoms can change the masses markedly.", "The remaining notes are on the crystal's structure and ground state.", "r²SCAN+rVV10 puts Cu's and Ag's filled d levels too high, so such a compound's gap is typically 0.6 to 1.1 eV too narrow, and can close.", "With spin–orbit coupling a gap in r²SCAN+rVV10 is usually too narrow, so it needn't be nearer the real one than the gap without."], "caution": "Some of these results are doubtful; see the notes after them.", "values": {"electron_mass_mₑ": 0.14, "electron_masses_by_direction_mₑ": {"at 7° from the normal to the ab plane": 0.081, "along b": 0.13, "at 7° from a": 0.95}, "electron_density_of_states_mass_mₑ": 0.2, "effective_density_of_conduction_states_at_300_K_per_cm3": 2.2e+18, "conduction_bottom_at": "Γ", "distance_to_the_next_conduction_band_eV": 1.29, "hole_mass_mₑ": 0.3, "hole_masses_by_direction_mₑ": {"normal to the ab plane": 0.13, "along a": 0.81, "along b": 1.2}, "hole_density_of_states_mass_mₑ": 0.58, "effective_density_of_valence_states_at_300_K_per_cm3": 1.1e+19, "valence_top_at": "Γ", "distance_to_the_next_valence_band_eV": 0.4}, "structure": {"cell": {"a": 4.086, "b": 5.931, "c": 5.744, "beta": 70.55}, "sites": [["Ag", "2a", 0, 0, 0], ["Au", "2c", 0, 0, 0.5], ["S", "2e", 0.3313, 0.25, 0.1965]], "relaxed_in": "r²SCAN+rVV10", "starting_structure": "a calculated one, made by putting other elements into a structure from the Materials Project or the Crystallography Open Database and relaxing it with the learned potential PET-OMat"}, "ground_state": {"method": "r²SCAN+rVV10", "program": "dft", "energy_above_hull_meV_per_atom": 69, "magnetic_order": "none"}, "notes_on_the_results": {"notes": ["The gap of these bands, 0.42 eV, is well under HSE06's with spin–orbit coupling, 0.74, so a light band's mass is probably too light.", "The remaining notes are on the crystal's structure and ground state.", "The crystal's relaxation moved far from the starting structure.", "The crystal's strongest bonds, judged by their lengths, formed layers before its relaxation, and now form a three-dimensional network.", "The crystal lies 69 meV per atom above another structure of this formula, one from our own calculations in space group Cc."], "on_the_method": {"known_error": "These bands' gap is far from HSE06's, which our tests don't cover, and a light band's mass can then be off by a factor of two or more."}}, "run_times": {"this_property": ["r²SCAN+rVV10 single point with band energies (6 atoms, 162 k-points, bands at 123 k-points): 13 s on 4 vCPUs (AMD EPYC).", "r²SCAN+rVV10 single point with band energies, 4 runs (6 atoms, 162 k-points): from 8 s (bands at 320 k-points) to 12 s (bands at 258 k-points) on 16 vCPUs (AMD EPYC), summing to 38 s.", "BoltzTraP2, band interpolation and Boltzmann transport (6 atoms, 2 bands, 590 irreducible k-points): 8 s on 4 vCPUs (AMD EPYC).", "Together these used 12 vCPU-minutes."]}}